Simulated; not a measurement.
{"formula": "AlRhO3", "space_group": "P6_3/mmc", "property": "refractive index and optical absorption", "method": {"name": "r²SCAN by independent particles, moved to HSE06's gap, without excitons, local fields, phonons or spin–orbit coupling", "program": "dft", "known_error": "In our tests on 54 crystals with direct gaps over 1.2 eV, it missed the refractive index measured below the gap by 3% on average, while Abbe numbers were about a quarter too high, and absorption near the edge was often only half the measured."}, "notes": ["If this gap lies between the filled and the empty d levels of Rh, excitations within that shell can absorb light far below it.", "The onsets share the error of HSE06's gap. In our tests on 13 compounds of Ru, Rh or Os without moments, to which it gave under 2.3 eV, HSE06's gap was always wider than the measured one, by 0.35 eV on average.", "Coordinates of k are in the reciprocal axes of the conventional cell.", "The remaining notes are on the crystal's structure and ground state.", "In our tests on compounds of Rh, Ir, Pd, Pt or Au with oxygen or a halogen, the gap in r²SCAN was typically 30 to 50% narrower than HSE06's, which may itself be too wide."], "structure": {"cell": {"a": 3.116, "c": 11.757}, "sites": [["Al", "2c", "1/3", "2/3", 0.25], ["Rh", "2a", 0, 0, 0], ["O", "2b", 0, 0, 0.25], ["O", "4f", "1/3", "2/3", 0.0861]], "relaxed_in": "r²SCAN", "starting_structure": "a calculated one from the Materials Project"}, "values": {"refractive_index_at_long_wavelengths": 2.22, "electronic_permittivity": 4.94, "refractive_index_at_589_nm": 2.3, "refractive_index_at_589_nm_by_polarisation": {"across c": 2.39, "along c": 2.12}, "birefringence_at_long_wavelengths": 0.236, "birefringence_at_589_nm": 0.271, "abbe_number": 20, "onset_of_direct_absorption_at_1_per_μm_eV": 3.89, "onset_above_band_gap_eV": 0.04, "onset_of_direct_absorption_at_10_per_μm_eV": 4.09, "direct_absorption_at_589_nm_per_μm": 0, "efficiency_of_an_ideal_solar_cell_0.5_μm_thick_by_direct_absorption_percent": 0.1}, "ground_state": {"method": "r²SCAN", "program": "dft", "energy_above_hull_meV_per_atom": 39, "magnetic_order": "none"}, "notes_on_the_results": {"notes": ["Every transition is moved up by 1.59 eV, which makes the least direct gap 3.86 eV, as in HSE06. That is also its band gap, to within 0.02 eV.", "The transition across r²SCAN's least direct gap, at a point near k = (0.26, 0, 0), is weak: its Kane energy 2|p|²/m is 0.06 eV, as a mean over polarisations (0.00 across c and 0.17 along c). The first transition at that point whose mean Kane energy is 1 eV or more lies 1.33 eV higher.", "The polarisations' onsets lie close together: their spread, from where one reaches 1 per μm to where all do, is 0.07 eV.", "Up to 11 eV, the mean ε₂, smoothed, has peaks of 5.4 at 4.4 eV, 8.2 at 6.7 eV and 7.2 at 8.2 eV.", "The remaining notes are on the crystal's structure and ground state.", "The crystal lies 39 meV per atom above another structure of this formula, one from our own calculations in space group P6_3/mmc too but with its atoms arranged differently."]}, "run_times": {"this_property": ["HSE06 single point with band energies (10 atoms, 128 k-points, bands at 7 k-points): 9 s on 16 vCPUs (AMD EPYC).", "r²SCAN single point with independent-particle optics, 2 runs (10 atoms, 243 k-points): 6 s (1 k-point for the optics, 24 empty bands) and 1.9 min (35 empty bands) on 4 vCPUs (AMD EPYC).", "Together these used 10 vCPU-minutes."]}}